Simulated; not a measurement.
{"formula": "InSiO3", "space_group": "P-31m", "property": "band gap under pressure", "method": {"name": "r²SCAN, from cells of slightly less and more volume with the shape and atoms relaxed, at 0 K", "program": "dft", "known_error": "In our tests of r²SCAN on nine mostly stiff crystals without moments, the gap's dE/d ln V was on average 1.0 eV from the measured one and its dE/dP 7 meV per GPa, though a soft crystal's error per GPa can be many times that."}, "notes": ["The remaining notes are on the crystal's structure and ground state.", "The gap in r²SCAN is typically 20 to 30% too narrow, by our tests."], "values": {"gap_slope_with_pressure_meV_per_GPa": 81.1, "gap_slope_with_log_volume_eV": -10.5, "least_direct_gap_slope_with_log_volume_eV": -10.5, "hydrostatic_bulk_modulus_GPa": 130}, "structure": {"cell": {"a": 4.75, "c": 6.827}, "sites": [["In", "2e", 0, 0, 0.3007], ["Si", "2c", "1/3", "2/3", 0], ["O", "6k", 0.379, 0, 0.1437]], "relaxed_in": "r²SCAN", "starting_structure": "a calculated one from the Alexandria database"}, "ground_state": {"method": "r²SCAN", "program": "dft", "energy_above_hull_meV_per_atom": 74, "band_gap_eV": 3.56, "magnetic_order": "none"}, "notes_on_the_results": {"notes": ["With 2% less and more volume (steps of 0.02 in ln V), and the shape and atoms relaxed, the pressure changes by +2.73 and −2.45 GPa, which is a bulk modulus of 130 GPa. Each 1% of volume changes a by 0.25% and c by 0.50%.", "The r²SCAN gap changes by +207 meV when squeezed and by −213 meV when stretched, so dE/d ln V is −10.51 eV and dE/dP is 81.1 meV per GPa.", "The gap stays direct, so the least direct gap has nearly the same slope.", "The remaining notes are on the crystal's structure and ground state.", "The crystal's relaxation began in space group P-1 with 10 atoms in the primitive cell, and ended within 0.03 Å of the higher symmetry of space group P-31m."]}, "run_times": {"this_property": ["r²SCAN relaxation in a fixed cell (10 atoms, 288 k-points, 1 step): 12 s on 4 vCPUs (Intel Xeon Platinum 8488C).", "r²SCAN relaxation in a fixed cell, 2 runs (10 atoms, 288 k-points): 3 s (4 steps) and 4 s (5 steps) on one H100 GPU.", "r²SCAN relaxation in a fixed cell, 4 runs (10 atoms, 288 k-points): from 12 s to 41 s (both of those: 4 steps) on 16 vCPUs, summing to 1.8 min.", "r²SCAN single point with band energies, 3 runs (10 atoms, bands at 61 k-points): from 13 s to 14 s (both of those: 75 k-points) on 4 vCPUs (AMD EPYC), summing to 40 s.", "Together these used 33 vCPU-minutes and 7 s of an H100."]}}